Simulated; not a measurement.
{"formula": "LiSr2PtO6", "space_group": "P2_1/c", "property": "electric field gradients and quadrupole couplings", "method": {"name": "r²SCAN", "program": "dft", "known_error": "In our tests on 74 crystals, none a known magnet or with a U, 83 quadrupole couplings lay typically 10% from the measured ones, but small ones can be far off, and in four salts with nearly degenerate d orbitals Fe's Mössbauer splittings were mostly 1.6 to 3 times too large."}, "notes": ["The gradients are for atoms at rest. Vzz is the tensor's principal value of largest size. A coupling is the size of eQVzz/h, for the isotope's tabulated quadrupole moment Q (Stone, IAEA, INDC(NDS)-0833, 2021). A site's number counts its element's sites in the structure's order.", "Spin–orbit coupling is left out, which can move the gradients at and beside Pt. In our tests it moved some heavy elements' by next to nothing, and Bi's in Bi₂Se₃ by over half.", "The remaining notes are on the crystal's structure and ground state.", "Without a U, r²SCAN can turn an insulating oxide or halide with moments into a metal.", "The magnetic orders were compared without spin–orbit coupling, which is strong on Pt, and can change which is lowest.", "r²SCAN can give a metal moments that are too large, or that the real one lacks, and can choose the wrong order."], "caution": "Some of these results are doubtful; see the notes after them.", "values": {"sites": {"Li": {"Vzz_1e21_V_per_m2": 0.02}, "Sr": {"Vzz_1e21_V_per_m2": -2.84, "asymmetry": 0.78, "isotope": "87Sr", "quadrupole_coupling_size_MHz": 21.0, "highest_NQR_line_MHz": 3.32}, "Pt": {"Vzz_1e21_V_per_m2": null}, "O1": {"Vzz_1e21_V_per_m2": 9.0, "asymmetry": 0.07, "isotope": "17O", "quadrupole_coupling_size_MHz": 5.57, "highest_NQR_line_MHz": 1.67}, "O2": {"Vzz_1e21_V_per_m2": 9.14, "asymmetry": 0.05, "isotope": "17O", "quadrupole_coupling_size_MHz": 5.66, "highest_NQR_line_MHz": 1.7}, "O3": {"Vzz_1e21_V_per_m2": 9.28, "asymmetry": 0.06, "isotope": "17O", "quadrupole_coupling_size_MHz": 5.74, "highest_NQR_line_MHz": 1.72}}}, "structure": {"cell": {"a": 5.598, "b": 5.548, "c": 9.648, "beta": 125.42}, "sites": [["Li", "2a", 0, 0, 0], ["Sr", "4e", 0.2513, 0.0167, 0.7493], ["Pt", "2d", 0.5, 0, 0.5], ["O", "4e", 0.2124, 0.0024, 0.2587], ["O", "4e", 0.2639, 0.7215, 0.0245], ["O", "4e", 0.3041, 0.2364, 0.0234]], "relaxed_in": "r²SCAN", "starting_structure": "a calculated one from the Alexandria database"}, "ground_state": {"method": "r²SCAN", "program": "dft", "energy_above_hull_meV_per_atom": 54, "magnetic_order": "antiferromagnetic"}, "notes_on_the_results": {"notes": ["In 10²¹ V/m², Vzz comes out as +1.2 (asymmetry 0.54) at Pt. That isn't given as a value, since it's what is left of large parts that cancel, on which our codes have disagreed.", "At Sr, O1, O2 and O3, a coarser mesh of k-points may change the gradient by up to a quarter, or by 0.04 × 10²¹ V/m² where it is small.", "At Li the asymmetry comes out as 0.31, and 7Li's coupling and highest NQR line as 0.018 and 0.009 MHz. Only Vzz is given as a value, and it shows only that the gradient is near zero, since in a metal so small a one may be mostly the k-mesh's noise.", "The gradients are those of the magnetic state, whose order, uneven filling of the orbitals or slight distortion can give a site a gradient or an asymmetry that the structure's symmetry forbids. Where it makes a site's atoms differ, the largest is given. Vzz runs from −2.84 to −2.30 at Sr and from +1.05 to +1.20 at Pt. An NQR line leaves out the hyperfine field of that order, which would split it."]}, "run_times": {"this_property": ["r²SCAN single point with electric field gradients, 2 runs (40 atoms, spin-polarised): 2.4 min (108 k-points) and 6.1 min (200 k-points) on 16 vCPUs (Intel Xeon)."]}}